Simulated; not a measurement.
{"formula": "Sr3Au4In2Ga2", "space_group": "P-3m1", "property": "orbital make-up of the electronic states", "method": {"name": "r²SCAN, with Löwdin's projections of the states", "program": "our DFT code", "known_error": "In our tests on 61 crystals, our DFT code and VASP agreed within 0.05 eV on a centre and 1 point on a share nine times in ten, but another choice of orbitals often changes a share by 10 to 60% of itself, and typically moves a centre by 0.1 eV, or by 0.3 for an early metal's d and 0.7 for a metal's p."}, "notes": ["Our DFT code projects the states on free atoms' orbitals, made orthogonal by Löwdin's method, and our own script averages over energy, so counts and shares are approximate.", "A shell's centre is the mean energy of the middle 80% of its filled states, over all its element's atoms, and its marks are the means around their 10% and 90% points. Its count includes its share of the bonds, so a formally empty shell has one too.", "Energies are from the Fermi level, and states are counted down to −12 eV, or −17 for In 5s, In 5p, Ga 4s and Ga 4p. A shell may have gaps between its marks, so its centre is a mean and needn't be a level. Weight in a distant band can pull a mark far out, and the centre too.", "Densities of states are of both spins, and are converged to about 5%, except beside narrow peaks and in dips. Those at the Fermi level are averaged over about 0.1 eV, so beside a steep edge they take in its tail.", "The rest of the states lies in shells that aren't named, such as most elements' outer s, or in no orbital, as between the atoms. Most metals' empty p shells aren't projected on, so their neighbours' counts and shares take in part of that weight.", "The empty d shell of Sr is projected on for the shares, and not for the counts.", "The d shell of Sr is wide enough to take in part of the neighbours' states, so its weight at the Fermi level can be too high.", "These states are calculated without spin–orbit coupling, which would split Au 5d and In 5p."], "values": {"filled_shells": {"Au 5d": {"electrons_per_atom": 9.7, "centre_eV": -4.77, "lower_mark_eV": -5.4, "upper_mark_eV": -4.1}, "In 5s": {"electrons_per_atom": 1.5, "centre_eV": -5.21, "lower_mark_eV": -8.1, "upper_mark_eV": -1.4}, "In 5p": {"electrons_per_atom": 2.1, "centre_eV": -2.89, "lower_mark_eV": -6.4, "upper_mark_eV": -0.3}, "Ga 4s": {"electrons_per_atom": 1.6, "centre_eV": -6.09, "lower_mark_eV": -7.7, "upper_mark_eV": -2.0}, "Ga 4p": {"electrons_per_atom": 2.7, "centre_eV": -2.03, "lower_mark_eV": -5.1, "upper_mark_eV": -0.2}}, "states_at_the_fermi_level_per_eV_per_atom": 0.53, "mean_states_per_eV_per_atom_in_ranges_from_the_fermi_level": {"−1.5 to 0 eV": 0.43, "−0.3 to 0 eV": 0.5, "0 to 0.3 eV": 0.61, "0 to 1.5 eV": 0.45}, "shares_at_the_fermi_level_percent": {"Ga 4p": 39, "Sr 4d": 22, "In 5p": 19, "Au 5d": 6, "In 5s": 2, "Ga 4s": 1, "the rest": 10}, "states_at_the_fermi_level_per_eV_per_atom_of_its_element": {"Sr 4d": 0.44, "Au 5d": 0.093, "In 5s": 0.059, "In 5p": 0.57, "Ga 4s": 0.032, "Ga 4p": 1.13}}, "structure": {"cell": {"a": 4.621, "c": 15.337}, "sites": [["Sr", "1a", 0, 0, 0], ["Sr", "2c", 0, 0, 0.2667], ["Au", "2d", "1/3", "2/3", 0.1316], ["Au", "2d", "1/3", "2/3", 0.6162], ["In", "2d", "1/3", "2/3", 0.4339], ["Ga", "2d", "1/3", "2/3", 0.8633]], "relaxed_in": "r²SCAN", "starting_structure": "a calculated one from the Alexandria database"}, "ground_state": {"method": "r²SCAN", "program": "our DFT code", "energy_above_hull_meV_per_atom": 67, "magnetic_order": "none"}, "notes_on_the_results": {"notes": ["Within 1.5 eV of the Fermi level the density of states, per eV and atom and averaged over about 0.1 eV, is highest (0.66) at +0.10 eV. Within 1.5 eV of the Fermi level it is lowest (0.24) at −1.25 eV."]}, "run_times": {"this_property": ["Our DFT code, r²SCAN single point with density of states, 2 runs (11 atoms, 243 k-points, 1,280-point k-mesh for the density of states): 20 to 23 s each on 16 vCPUs (AMD EPYC).", "Of these, the runs added for the analysis of the shells (methods run: r²SCAN) used 5.3 vCPU-minutes.", "Of these, the runs added for the analysis of the Fermi level (methods run: r²SCAN) used 6.1 vCPU-minutes.", "A calculation may also rest on runs that weren't added for it."]}}